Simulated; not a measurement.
{"formula": "ErCu3Fe4O12", "space_group": "Im-3", "property": "refractive index and optical absorption", "method": {"name": "r²SCAN+U by independent particles, moved to HSE06's gap, without excitons, local fields, phonons or spin–orbit coupling", "program": "our DFT code", "known_error": "We have no test on magnets or with 4f electrons held in the core, and in our tests on 54 other crystals with direct gaps over 1.2 eV, it missed the refractive index measured below the gap by 3% on average."}, "notes": ["The onsets share the error of HSE06's gap. In our tests on 44 magnetic insulators of 3d metals, HSE06 missed the measured gap, mostly an edge of absorption, by 0.7 eV on average, and was usually too wide.", "The remaining notes are on the crystal's structure and ground state.", "The measured crystal that matches it was made under high pressure, and may be only metastable at normal pressure.", "Er is calculated as trivalent, with its 4f electrons held in the core, so their moment and levels are left out. Its PAW file is pslibrary's, regenerated with an added f projector that was set by agreement with VASP.", "r²SCAN binds monovalent Cu in oxides too weakly against divalent Cu and the metal, by about 0.1 eV for each Cu atom in our test against measurement. So it makes Cu₂O unstable against CuO and Cu, though the real one is stable.", "In our tests on oxides, the gap in r²SCAN with a U missed measured ones by 0.5 eV on average, and was about as often too wide as too narrow.", "r²SCAN+U can choose the wrong magnetic order, or give one to a crystal that really has none."], "caution": "Some of these results are doubtful; see the notes after them.", "values": {"refractive_index_at_long_wavelengths": 2.85, "electronic_permittivity": 8.1, "refractive_index_at_589_nm": 4.17, "abbe_number": null, "onset_of_direct_absorption_at_1_per_μm_eV": 2.04, "onset_above_band_gap_eV": 0.0, "onset_of_direct_absorption_at_10_per_μm_eV": 2.17, "direct_absorption_at_589_nm_per_μm": 4.0, "efficiency_of_an_ideal_solar_cell_0.5_μm_thick_by_direct_absorption_percent": 21.7}, "structure": {"cell": {"a": 7.353}, "sites": [["Er", "2a", 0, 0, 0], ["Cu", "6b", 0, 0.5, 0.5], ["Fe", "8c", 0.25, 0.25, 0.25], ["O", "24g", 0, 0.1643, 0.3075]], "relaxed_in": "r²SCAN+U (U = 2.5 eV on Fe)", "starting_structure": "a measured one from the Crystallography Open Database"}, "ground_state": {"method": "r²SCAN+U", "program": "our DFT code", "energy_above_hull_meV_per_atom": 33, "magnetic_order_without_4f_moments": "antiferromagnetic"}, "notes_on_the_results": {"notes": ["Every transition is moved up by 1.09 eV, which makes the least direct gap 2.04 eV, as in HSE06. That is also its band gap.", "The transition across r²SCAN+U's least direct gap is weak: its Kane energy 2|p|²/m is 0.20 eV, as a mean over polarisations. Several states lie at each end, and the Kane energy is summed over those at one end. The first transition at that point whose mean Kane energy is 1 eV or more lies 0.25 eV higher.", "Up to 9 eV, the mean ε₂, smoothed, has peaks of 15 at 2.4 eV, 7.8 at 4.2 eV and 11 at 5.3 eV.", "Light of 589 nm lies above the direct gap, so the index there is the real part of a complex one, which we haven't tested and which can change fast with the wavelength. The index doesn't rise from 656 nm to 486, where it is 3.52 and 2.82, so it has no Abbe number.", "Sunlight (AM1.5G) offers 13.8 mA/cm² above the band gap of 2.04 eV, of which a film 500 nm thick on a mirror, with no reflection at its front, absorbs 13.6. With only the radiative loss of a perfect absorber with that gap, a film's efficiency would be 21.7%. That is as uncertain as the absorption near the edge.", "The shift exceeds the gap that it corrects, so the strength of the absorption near the edge is uncertain. Where that absorption is strong, the index is uncertain too, even at long wavelengths. In a magnet one shift for all transitions is crude, and those within an ion's own shell, which colour many such crystals, are missing. The 4f electrons of Er are held in the core, so every transition from or to them is missing, and the real crystal can absorb light below these onsets."]}, "run_times": {"this_property": ["Our DFT code, HSE06 single point with band energies (40 atoms, 3×3×3 k-mesh, bands at 4 k-points, spin-polarised): 5.6 min on 32 vCPUs (AMD EPYC).", "Our DFT code, r²SCAN+U single point with independent-particle optics, 2 runs (40 atoms, 5×5×5 k-mesh, spin-polarised): 29 s (1 k-point for the optics, 98 empty bands) and 14 min (147 empty bands) on 16 vCPUs (AMD EPYC).", "Together these used 6.9 vCPU-hours."]}}